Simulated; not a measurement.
{"step": "SiH3Cl* → SiH2Cl* + H*", "covered_by": "Me-amd*, 4 in the cell, or 2.7 a nm²", "abbreviations": {"Me-amd": "N,N'-dimethylacetamidinate, C4H9N2"}, "face": "CoSi₂(111)", "about": "Part of a network of reactions for the thermal atomic layer deposition of CoSi2 on itself. The slab was cut from the crystal at rev-vdW-DF2's lattice (a = 5.349 Å), and is 10.7 Å thick, with its lowest 50% of atoms held and Si outermost. In rev-vdW-DF2 it had the lowest surface energy of 18 endings of 9 low-index faces that aren't polar, each in its smallest cell, at chemical potentials midway between those of the film's equilibria with its two neighbouring solids. In rev-vdW-DF2's tests of this slab with Cl, CO and an adatom, a finer k-mesh than the energies' moved an energy of adsorption by up to 0.02 eV (1.6%), a wider cell (where the site was the same) by 0.01 eV (1.2%), and more held layers by 0.09 eV (7.5%), where the percentages are of those energies' mean size.", "method": "Plane-wave PAW DFT in our DFT code. rev-vdW-DF2 made the structures and vibrations, from starts that learned potentials proposed, and r²SCAN+rVV10, optB88-vdW and RPBE are single points on those structures. optB88-vdW is close kin to rev-vdW-DF2, so their agreement shows little. RPBE has no dispersion, so it binds large fragments too weakly, to the slab and to each other. A star marks what is adsorbed. Energies are electronic, with no zero-point energy unless they say so. PET-MAD ran with D3 dispersion. The slab is Co48Si96, with its lowest 72 atoms held, in a cell of 1.49 nm² by 30 Å, with a dipole correction. Its k-mesh is 2×2 shifted for structures and 3×3 shifted for energies, which are extrapolated from a Gaussian smearing of 0.2 eV. Each energy had a search for lower electronic states. rev-vdW-DF2's also tested for a magnet, and the other methods have spin only where it found one. In a bond or a structure the slab's atoms are marked (s) and the layer's (l), and z is from the slab's highest atom under the layer alone. Atoms count as bonded within 1.22 times the sum of their covalent radii plus 0.1 Å, and hollows of different stacking aren't told apart. Wavenumbers are with the slab held still, so by the reduced mass the stretch of a bond to one of its atoms is too low, by up to about half where that atom is much the lighter. The layer is held still too, so the stretch of a heavy atom's bond to one of its light atoms can be several times too low. The layer's copies are spectators, and whatever the equation names is added to them. Every structure has that same count, which stay whole on the slab but are arranged anew, and its energy is taken against the layer alone, as its own search arranged it, which needn't be the lowest way. What is added can squeeze the spectators into the rest of a small cell, which can cost more than on a wide face at this coverage. Only a metal atom that is added, bare or in a complex, may bond to spectators, and not if one of its ligands is their like. Any other bond to one counts as another species, and so as another step. Whether such a layer would form, or last at a process's temperature, isn't tested here. Each reactant and product is at its lowest found, in a cell of its own with the whole layer. But SiH3Cl* was sought by landing the free molecule, so a lower form may lie behind a barrier. A path may pass through such a form, and the values still count from the given one.", "the_layer_alone_in_rev-vdW-DF2": {"copies_by_their_bonds": {"N to 1 Co; N to 1 Si": 3, "N to 1 Co and 1 Si; N to 1 Si": 1}}, "search": "The learned potential PET-MAD began 18 scans and 40 guesses with the bonds half made, tried tops in 160 further arrangements of the spectators, and refined the lowest. DFT tried 3 of its lowest paths, and a lower one may exist. Moves between sites, of the spectators too, are taken to be faster than the step.", "known_errors": ["Against 15 barriers of small molecules on Ru, Rh, Ir and NiAl, derived from measurements (three are those of functionals that match molecular beams, one of them RPBE), the mean absolute error was 0.41 eV (46% of the mean size) in rev-vdW-DF2, 0.50 (55%) in r²SCAN+rVV10, 0.35 (39%) in optB88-vdW and 0.16 (18%) in RPBE. On average rev-vdW-DF2 put the 7 from the gas 0.56 eV (77%) too low, the 5 splittings on the surface 0.29 eV (31%) too low and the 3 recombinations 0.28 eV (22%) too high. In rev-vdW-DF2, 29 differences between them of over 0.2 eV (0.87 on average) were 58% off, and 86% had the right sign. So rev-vdW-DF2 missed our pass mark (0.2 eV and 25%, with differences under 50% off and 85% right in sign). RPBE met it. Trends between faces are barely tested. No measured case had a halogen, a precursor or a large ligand, or was on Mo or a silicide.", "That check is of clean faces. Among spectators only two values were checked, water's binding among O on Ru and CO's barrier to burning among O on Rh (with 0.44 of a layer, against the measured 0.5), and the mean absolute error was 0.18 eV (20% of the mean size) in rev-vdW-DF2, 0.33 (37%) in r²SCAN+rVV10, 0.18 (21%) in optB88-vdW and 0.27 (30%) in RPBE. These are too few for a pass.", "A lower arrangement may exist. A fragment that is no step's reactant has seldom had such a start.", "Of 161 random states and tops on covered faces, a search twice as long from another seed found one lower by over 0.1 eV for 29 (18%), by 1.12 eV at most, and only a higher one for 25. It found one for 1 of the 2 that had none.", "In 14 random cases with no spin in the narrower cells, VASP's r²SCAN+rVV10 gave the saddles' heights over their two ends within 0.008 eV of this program's on average (1.0% of their mean size), and 0.04 eV at worst."], "outcome": "The top is a saddle that was converged on DFT's forces, with a negative curvature along its mode. DFT relaxations from its two sides gave the structures before and after it. Those could stop at 0.05 eV/Å, so either may be a shelf and no true minimum.", "top_above_the_reactants_eV": {"covered": {"rev-vdW-DF2": 0.3}, "clean": {"rev-vdW-DF2": 0.33, "r²SCAN+rVV10": 0.24, "optB88-vdW": 0.39, "RPBE": 0.4}}, "top_above_the_free_molecule_eV": {"covered": {"r²SCAN+rVV10": -0.19, "optB88-vdW": -0.37, "RPBE": 0.64, "signs": "differ, but only by RPBE's"}, "clean": {"rev-vdW-DF2": 0.04, "r²SCAN+rVV10": -0.06, "optB88-vdW": 0.02, "RPBE": 0.54}}, "top_above_the_products_eV": {"covered": {"rev-vdW-DF2": 1.48, "r²SCAN+rVV10": 1.73, "optB88-vdW": 1.43, "RPBE": 1.22, "range": "0.51 eV, 35% of their mean size (0.30 eV without RPBE)"}, "clean": {"rev-vdW-DF2": 1.38, "r²SCAN+rVV10": 1.55, "optB88-vdW": 1.27, "RPBE": 1.22}}, "reaction_energy_eV": {"covered": {"rev-vdW-DF2": -1.18, "signs": "agree"}, "clean": {"rev-vdW-DF2": -1.05, "r²SCAN+rVV10": -1.31, "optB88-vdW": -0.88, "RPBE": -0.82}}, "rise_of_the_top_from_the_clean_face_eV": {"r²SCAN+rVV10": -0.13, "optB88-vdW": -0.4, "RPBE": 0.1, "signs": "differ, but only by RPBE's"}, "rates": {"about": "By transition-state theory, at kT/h over the highest in free energy of the top and the two sides, with no tunnelling, diffusion or count of equivalent paths. Where two fragments meet, a constant is per site, and is to be multiplied by both coverages. The adsorbate's atoms vibrate harmonically on a rigid slab, with imaginary modes and those under 50 cm⁻¹ raised to that, which understates the entropy of what is loosely bound. They leave out the layer's own vibrations and the entropy of its arrangements.", "°C": [200, 300, 400], "forward": {"rev-vdW-DF2_zero_point_change_to_the_top_eV": -0.07, "rev-vdW-DF2_prefactor_over_the_top_at_300_°C_per_s": "9.8e+11", "log10_rate_constant_per_s": {"rev-vdW-DF2": [9.5, 10.0, 10.3], "r²SCAN+rVV10": [8.4, 9.1, 9.5], "optB88-vdW": [9.6, 10.1, 10.4], "RPBE": [10.5, 10.8, 11.0], "range": [2.1, 1.7, 1.5], "range_without_RPBE": [1.2, 1.0, 0.9]}}, "backward": {"rev-vdW-DF2_zero_point_change_to_the_top_eV": -0.04, "rev-vdW-DF2_prefactor_over_the_top_at_300_°C_per_s": "1.2e+13", "log10_rate_constant_per_s": {"rev-vdW-DF2": [-2.4, 0.3, 2.3], "r²SCAN+rVV10": [-5.0, -1.9, 0.4], "optB88-vdW": [-1.8, 0.8, 2.7], "RPBE": [0.4, 2.7, 4.2], "range": [5.4, 4.6, 3.8], "range_without_RPBE": [3.2, 2.7, 2.3]}}, "from_the_gas": {"about": "Of an ideal gas that is trapped at every collision, and then either leaves or takes this step, on 15 sites a nm². It assumes a free way to where the path begins, which may be a ready hole in the layer, so the real chance may be orders of magnitude lower.", "collisions_per_site_and_s_at_10_Pa": [9900.0, 9000.0, 8300.0], "log10_chance_per_collision_if_the_way_in_is_free": {"rev-vdW-DF2": [-1.0, -1.3, -1.6], "r²SCAN+rVV10": [-1.7, -1.9, -2.1], "optB88-vdW": [-0.2, -0.5, -0.8], "RPBE": [-10.4, -9.2, -8.2], "range": [10.2, 8.7, 7.4], "range_without_RPBE": [1.5, 1.4, 1.3]}}}, "in_rev-vdW-DF2": {"apart": {"SiH3Cl*": "no bond to the slab", "H*": "H to 1 Co and 1 Si", "SiH2Cl*": "Si to 1 Co and 1 Si"}, "along_the_path": {"before": {"eV_against_the_top_on_the_structures_mesh": -0.35, "parting_Si1–H3_Å": 1.49, "bonded": "no bond to the slab"}, "top": {"eV_against_the_top_on_the_structures_mesh": 0.0, "parting_Si1–H3_Å": 1.6, "bonded": "Si to 1 Si; H to 1 Si"}, "after": {"eV_against_the_top_on_the_structures_mesh": -1.02, "parting_Si1–H3_Å": 2.84, "bonded": "Si to 1 Si; H to 1 Co and 1 Si"}}, "at_the_top": {"bonds_to_the_slab_Å": {"Si1–Si(s)": [2.51], "H3–Si(s)": [1.81]}, "own_bonds_Å": {"Si1–H2": 1.49, "Si1–H3": 1.6, "Si1–H4": 1.5, "Si1–Cl5": 2.28}, "bader_charge_e": -0.46, "bader_charges_e": {"Si1": 2.27, "H2": -0.64, "H3": -0.69, "H4": -0.63, "Cl5": -0.77}, "work_function_eV": {"the_layer_alone": 2.35, "with_it": 3.05}, "wavenumbers_cm-1": "70i 57 68 152 191 257 348 511 718 752 783 972 1422 2071 2160", "to_the_nearest_spectators_Å": ["H4–H(l) 2.68", "Cl5–H(l) 2.84", "Si1–H(l) 3.10"]}}, "notes": ["Some of the clean face's values are from a cell of another width.", "The two faces' tops are bound in unlike ways, so their difference includes a change of path.", "In RPBE the reactant lies above the free molecule at this structure, so barriers and rates from that state mean little there."], "doubts": ["The barrier to getting through the layer from the gas has no estimate here, and may be what limits this step."], "run_times": ["a search for a fragment's layers with the learned potential PET-MAD (249 atoms): 7,604 s on 16 vCPUs (AMD EPYC).", "anneals by molecular dynamics, and relaxations with a learned potential, and not DFT (204 atoms): 134 s on one shared H100.", "relaxations with a learned potential, and not DFT (204 atoms): 2 s on one shared H100.", "rev-vdW-DF2 relaxation of a slab in our DFT code, 5 runs (204 atoms): 276 to 675 s each on 16 vCPUs (AMD EPYC, Intel Xeon).", "rev-vdW-DF2 single point on a slab in our DFT code, with a search for lower electronic states, 2 runs (204 to 209 atoms): 325 to 492 s each on 32 vCPUs (AMD EPYC, Intel Xeon).", "a search for a fragment's poses with the learned potential PET-MAD (149 atoms): 309 s on 16 vCPUs (Intel Xeon).", "a search for a step's saddles with the learned potential PET-MAD, 2 runs (149 to 209 atoms): 2,604 to 7,369 s each on 16 vCPUs (Intel Xeon).", "a search for a fragment's poses among spectators with the learned potential PET-MAD (209 atoms): 1,032 s on 16 vCPUs (AMD EPYC).", "rev-vdW-DF2 search for a saddle and its ends in our DFT code, with the learned potential PET-MAD choosing the steps (209 atoms): 4,519 s on 16 vCPUs (Intel Xeon).", "r²SCAN+rVV10 single point on a slab in our DFT code, with a search for lower electronic states, 2 runs (204 to 209 atoms): 244 to 687 s each on 32 vCPUs (AMD EPYC, Intel Xeon).", "optB88-vdW single point on a slab in our DFT code, with a search for lower electronic states, 2 runs (204 to 209 atoms): 76 to 168 s each on 32 vCPUs (AMD EPYC, Intel Xeon).", "RPBE single point on a slab in our DFT code, with a search for lower electronic states, 2 runs (204 to 209 atoms): 54 to 142 s each on 32 vCPUs (AMD EPYC, Intel Xeon).", "rev-vdW-DF2 single point on a slab in our DFT code, with a search for lower electronic states (204 atoms): 116 s on 16 vCPUs (Intel Xeon).", "rev-vdW-DF2 force constants of an adsorbate by finite differences in our DFT code (209 atoms): 805 s on 16 vCPUs (AMD EPYC)."]}